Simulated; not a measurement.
{"formula": "Mg3In2Ga4", "space_group": "C2/c", "property": "orbital make-up of the electronic states", "method": {"name": "r²SCAN, with Löwdin's projections of the states", "program": "our DFT code", "known_error": "In our tests on 61 crystals, our DFT code and VASP agreed within 0.05 eV on a centre and 1 point on a share nine times in ten, but another choice of orbitals often changes a share by 10 to 60% of itself, and typically moves a centre by 0.1 eV, or by 0.3 for an early metal's d and 0.7 for a metal's p."}, "notes": ["Our DFT code projects the states on free atoms' orbitals, made orthogonal by Löwdin's method, and our own script averages over energy, so counts and shares are approximate.", "A shell's centre is the mean energy of the middle 80% of its filled states, over all its element's atoms, and its marks are the means around their 10% and 90% points. Its count includes its share of the bonds, so a formally empty shell has one too.", "Energies are from the Fermi level, and states are counted down to −17 eV. A shell may have gaps between its marks, so its centre is a mean and needn't be a level. Weight in a distant band can pull a mark far out, and the centre too.", "Densities of states are of both spins, and are converged to about 5%, except beside narrow peaks and in dips. Those at the Fermi level are averaged over about 0.1 eV, so beside a steep edge they take in its tail.", "The rest of the states lies in shells that aren't named, such as most elements' outer s, or in no orbital, as between the atoms. Most metals' empty p shells aren't projected on, so their neighbours' counts and shares take in part of that weight.", "These states are calculated without spin–orbit coupling, which would split In 5p."], "structure": {"cell": {"a": 14.18, "b": 10.056, "c": 5.219, "beta": 100.7}, "sites": [["Mg", "4e", 0, 0.1379, 0.25], ["Mg", "8f", 0.1553, 0.3813, 0.1044], ["In", "8f", 0.1254, 0.1139, 0.8056], ["Ga", "8f", 0.0494, 0.3764, 0.5475], ["Ga", "8f", 0.2459, 0.1394, 0.3496]], "relaxed_in": "r²SCAN", "starting_structure": "a calculated one from the Alexandria database"}, "values": {"filled_shells": {"In 5s": {"electrons_per_atom": 1.4, "centre_eV": -4.91, "lower_mark_eV": -8.7, "upper_mark_eV": -1.1}, "In 5p": {"electrons_per_atom": 2.2, "centre_eV": -3.46, "lower_mark_eV": -8.0, "upper_mark_eV": -0.6}, "Ga 4s": {"electrons_per_atom": 1.4, "centre_eV": -5.77, "lower_mark_eV": -9.3, "upper_mark_eV": -1.4}, "Ga 4p": {"electrons_per_atom": 2.4, "centre_eV": -3.41, "lower_mark_eV": -7.8, "upper_mark_eV": -0.6}}, "states_at_the_fermi_level_per_eV_per_atom": 0.35, "mean_states_per_eV_per_atom_in_ranges_from_the_fermi_level": {"−1.5 to 0 eV": 0.36, "−0.3 to 0 eV": 0.37, "0 to 0.3 eV": 0.38, "0 to 1.5 eV": 0.38}, "shares_at_the_fermi_level_percent": {"Ga 4p": 45, "In 5p": 22, "Ga 4s": 13, "In 5s": 7, "the rest": 13}, "states_at_the_fermi_level_per_eV_per_atom_of_its_element": {"In 5s": 0.11, "In 5p": 0.35, "Ga 4s": 0.1, "Ga 4p": 0.35}}, "ground_state": {"method": "r²SCAN", "program": "our DFT code", "energy_above_hull_meV_per_atom": 96, "magnetic_order": "none"}, "notes_on_the_results": {"notes": ["Within 1.5 eV of the Fermi level the density of states, per eV and atom and averaged over about 0.1 eV, is highest (0.41) at the upper end of that range. Within 1.5 eV of the Fermi level it is lowest (0.34) at −0.75 eV."]}, "run_times": {"this_property": ["Our DFT code, r²SCAN single point with density of states (18 atoms, 175 k-points, 832-point k-mesh for the density of states): 1.9 min on 16 vCPUs (Intel Xeon)."]}}